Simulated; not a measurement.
{"formula": "Sr2CuTeS5", "space_group": "Cmc2_1", "property": "orbital make-up of the electronic states", "method": {"name": "r²SCAN, with Löwdin's projections of the states", "program": "our DFT code", "known_error": "In our tests on 61 crystals, our DFT code and VASP agreed within 0.05 eV on a centre and 1 point on a share nine times in ten, but another choice of orbitals often changes a share by 10 to 60% of itself, and typically moves a centre by 0.1 eV, or by 0.3 for an early metal's d and 0.7 for a metal's p."}, "notes": ["Our DFT code projects the states on free atoms' orbitals, made orthogonal by Löwdin's method, and our own script averages over energy, so counts and shares are approximate.", "A shell's centre is the mean energy of the middle 80% of its filled states, over all its element's atoms, and its marks are the means around their 10% and 90% points. Its count includes its share of the bonds, so a formally empty shell has one too.", "Energies are from the valence-band top, and states are counted down to −12 eV, or −17 for Te 5s, Te 5p and S 3p. A shell may have gaps between its marks, so its centre is a mean and needn't be a level. Weight in a distant band can pull a mark far out, and the centre too.", "The shares of the highest filled and the lowest empty state are means over any states that are degenerate with them. Those within 0.3 eV can differ, since a flatter band nearby can outweigh that state.", "The rest of the states lies in shells that aren't named, such as most elements' outer s, or in no orbital, as between the atoms. Most metals' empty p shells aren't projected on, so their neighbours' counts and shares take in part of that weight.", "The empty d shell of Sr is projected on for the shares, and not for the counts.", "The d shell of Sr is wide enough to take in part of the neighbours' states, so its weight in the filled states can be too high.", "These states are calculated without spin–orbit coupling, which would split Te 5p.", "The remaining notes are on the crystal's structure and ground state.", "r²SCAN can choose the wrong magnetic order, or give one to a crystal that really has none."], "caution": "The crystal's structure or ground state is in some doubt; see the notes after the results.", "values": {"filled_shells": {"Cu 3d": {"electrons_per_atom": 9.5, "centre_eV": -2.61, "lower_mark_eV": -4.2, "upper_mark_eV": -1.1}, "Te 5s": {"electrons_per_atom": 1.9, "centre_eV": -11.61, "lower_mark_eV": -14.8, "upper_mark_eV": -3.2}, "Te 5p": {"electrons_per_atom": 3.0, "centre_eV": null, "lower_mark_eV": null, "upper_mark_eV": -2.8}, "S 3p": {"electrons_per_atom": 5.0, "centre_eV": -2.49, "lower_mark_eV": -4.9, "upper_mark_eV": -0.8}}, "shares_within_0.3_eV_of_the_valence_band_top_percent": {"S 3p": 70, "Cu 3d": 22, "Sr 4d": 3, "Te 5s": 1, "the rest": 3}, "shares_within_0.3_eV_of_the_conduction_band_bottom_percent": {"S 3p": 59, "Cu 3d": 33, "Sr 4d": 3, "the rest": 5}, "shares_of_the_highest_filled_state_percent": {"S 3p": 69, "Cu 3d": 27, "Sr 4d": 3, "the rest": 2}, "shares_of_the_lowest_empty_state_percent": {"S 3p": 49, "Cu 3d": 37, "Sr 4d": 4, "Te 5p": 3, "the rest": 6}}, "structure": {"cell": {"a": 4.016, "b": 17.519, "c": 11.959}, "sites": [["Sr", "4a", 0, 0.1122, 0], ["Sr", "4a", 0, 0.1197, 0.3777], ["Cu", "4a", 0, 0.4734, 0.2407], ["Te", "4a", 0, 0.2081, 0.684], ["S", "4a", 0, 0.0317, 0.673], ["S", "4a", 0, 0.2882, 0.0321], ["S", "4a", 0, 0.2936, 0.3362], ["S", "4a", 0, 0.3482, 0.6875], ["S", "4a", 0, 0.4994, 0.9218]], "relaxed_in": "r²SCAN", "starting_structure": "a calculated one from the Alexandria database"}, "ground_state": {"method": "r²SCAN", "program": "our DFT code", "energy_above_hull_meV_per_atom": 69, "magnetic_order": "antiferromagnetic"}, "notes_on_the_results": {"notes": ["Part of Te 5p lies far down, among the s bands, which pull its lower mark down to −11.7 eV, and can pull its centre too, which comes out at −5.39 eV, so neither is given as a value.", "The remaining notes are on the crystal's structure and ground state.", "Only some starts reach its moments, and DFT often gives such a metal moments that the real one lacks, so this one's may not be real.", "The ground state's band edges weren't searched for again with spin–orbit coupling, so its gap with that may be too wide.", "In r²SCAN, a gap as narrow as this crystal's is often half the real one, or less."]}, "run_times": {"this_property": ["Our DFT code, r²SCAN single point with density of states, 2 runs (36 atoms, 60 k-points, 245-point k-mesh for the density of states, spin-polarised): 7.4 min each on 16 vCPUs (AMD EPYC).", "Of these, the runs added for the analysis of the shells (methods run: r²SCAN) used 2.0 vCPU-hours.", "Of these, the runs added for the analysis of the band edges (methods run: r²SCAN) used 2.0 vCPU-hours.", "A calculation may also rest on runs that weren't added for it."]}}